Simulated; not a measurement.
{"formula": "Cs2ZnSnCl6", "space_group": "Fm-3m", "property": "spin–orbit splittings at the band edges", "method": {"name": "r²SCAN with spin–orbit coupling", "program": "dft", "known_error": "In our tests on 11 semiconductors with no atom heavier than tellurium, r²SCAN's split-off energies were typically 5% under the measured ones (in Carrier and Wei, arXiv:cond-mat/0403409), while its gaps are usually too narrow, and its spin splittings have had only one test against measurement (Sakano et al., arXiv:1205.3005)."}, "notes": ["The bands, and so the gap, were made self-consistent with spin–orbit coupling, with no atom moved.", "The crystal has an inversion, which with time reversal keeps every level twofold, so no band's spins are split.", "The remaining notes are on the crystal's structure and ground state.", "The gap of a halide in r²SCAN+rVV10 is typically 25 to 35% too narrow, by our tests."], "structure": {"cell": {"a": 10.466}, "sites": [["Cs", "8c", 0.25, 0.25, 0.25], ["Zn", "4a", 0, 0, 0], ["Sn", "4b", 0.5, 0.5, 0.5], ["Cl", "24e", 0.2349, 0, 0]], "relaxed_in": "r²SCAN+rVV10", "starting_structure": "a calculated one from the Alexandria database"}, "values": {"r²SCAN_gap_without_the_coupling_eV": 2.13, "r²SCAN_gap_with_the_coupling_eV": 2.1, "valence_top_at": "X", "conduction_bottom_at": "L", "valence_spin_splitting_meV": 0, "valence_spin_splitting_coefficient_α_eV_Å": 0, "conduction_spin_splitting_meV": 0, "conduction_spin_splitting_coefficient_α_eV_Å": 0}, "ground_state": {"method": "r²SCAN+rVV10", "program": "dft", "energy_above_hull_meV_per_atom": 28, "magnetic_order": "none"}, "notes_on_the_results": {"notes": ["Without the coupling, neither edge is a threefold level that lies clear of the other bands, so no split-off energy is given."]}, "run_times": {"this_property": ["r²SCAN single point, 2 runs (10 atoms): 7 s (3×3×3 k-mesh) and 9 s (5×5×5 k-mesh) on 4 vCPUs (Intel Xeon).", "r²SCAN single point with band energies, 3 runs (10 atoms, 3×3×3 k-mesh): from 8 s (bands at 7 k-points) to 12 s (bands at 22 k-points) on 4 vCPUs (Intel Xeon), summing to 29 s.", "r²SCAN+SOC single point with band energies (10 atoms, 3×3×3 k-mesh, with a search for the band edges over many further k-points): 11 s on 16 vCPUs (Intel Xeon).", "Together these used 5.9 vCPU-minutes."]}}